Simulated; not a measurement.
{"formula": "Ti4Ru5Al", "space_group": "P4/mmm", "property": "plasma frequency and Fermi velocity", "method": {"name": "r²SCAN", "program": "The DFT code and BoltzTraP2 26.3.1", "known_error": "In our tests on 28 metals, its plasma frequencies missed the measured ones by 13% in the median and were mostly too high, most of all in the magnets Fe and FeSn, at 1.7 and 2.6 times the measured."}, "notes": ["BoltzTraP2 interpolated the bands from 366 irreducible k-points. The sums over the Fermi surface are at 300 K, without spin–orbit coupling. The plasma frequency is Drude's, unscreened. All electrons are taken to have one mean free path λ, which isn't calculated. Correlations that make electrons heavier are left out."], "structure": {"cell": {"a": 3.056, "c": 15.209}, "sites": [["Ti", "2g", 0, 0, 0.102], ["Ti", "2g", 0, 0, 0.306], ["Ru", "1c", 0.5, 0.5, 0], ["Ru", "2h", 0.5, 0.5, 0.2006], ["Ru", "2h", 0.5, 0.5, 0.4011], ["Al", "1b", 0, 0, 0.5]], "relaxed_in": "r²SCAN", "starting_structure": "a calculated one from the Open Quantum Materials Database"}, "values": {"plasma_frequency_eV": 4.19, "rms_fermi_velocity_1e5_m_per_s": 6.65, "resistivity_times_mean_free_path_1e-16_ohm_m2": 20.3, "lowest_plasma_frequency_eV": 3.0, "highest_plasma_frequency_eV": 4.67, "resistivity_times_mean_free_path_along_best_axis_1e-16_ohm_m2": 16.8, "resistivity_times_mean_free_path_along_worst_axis_1e-16_ohm_m2": 34.6}, "ground_state": {"method": "r²SCAN", "program": "dft", "energy_above_hull_meV_per_atom": 11, "magnetic_order": "none"}, "notes_on_the_results": {"notes": ["The plasma frequency is 4.67 eV in the ab plane and 3.00 along c, with a root mean square of 4.19. On their own k-mesh, these sums have 0.22 states per eV and atom at the Fermi level.", "The resistivity times λ is 16.8 × 10⁻¹⁶ Ω m² in the ab plane and 34.6 along c, with a harmonic mean of 20.3."]}, "run_times": {"this_property": ["r²SCAN single point with band energies (10 atoms, 324 k-points, bands at 63 k-points): 21 s on 4 vCPUs (AMD EPYC).", "r²SCAN single point with band energies, 4 runs (10 atoms, 324 k-points): from 10 s (bands at 366 k-points) to 17 s (bands at 320 k-points) on 16 vCPUs (AMD EPYC), summing to 51 s.", "BoltzTraP2, band interpolation and Boltzmann transport, 3 runs (10 atoms, 8 bands): from 6 s (63 irreducible k-points) to 8 s (144 irreducible k-points) on 4 vCPUs (AMD EPYC), summing to 21 s.", "Together these used 16 vCPU-minutes."]}}